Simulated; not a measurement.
{"formula": "Sr2Ir4SnGe3", "space_group": "P-4m2", "property": "Mössbauer parameters", "of": {"nucleus": "193Ir"}, "method": {"name": "r²SCAN", "program": "dft", "known_error": "These runs use's own PAW data, which differ from the ground state's."}, "notes": ["Spin–orbit coupling is left out, which can move the gradients at and beside Ir and Sn. In our tests it moved some heavy elements' by next to nothing, and Bi's in Bi₂Se₃ by over half."], "structure": {"cell": {"a": 4.317, "c": 10.49}, "sites": [["Sr", "2g", 0, 0.5, 0.243], ["Ir", "1a", 0, 0, 0], ["Ir", "1b", 0.5, 0.5, 0], ["Ir", "2g", 0, 0.5, 0.6379], ["Sn", "1c", 0.5, 0.5, 0.5], ["Ge", "1d", 0, 0, 0.5], ["Ge", "2g", 0, 0.5, 0.8777]], "relaxed_in": "r²SCAN", "starting_structure": "a calculated one from the Alexandria database"}, "values": {"sites": {"Ir1": {"isomer_shift_mm_per_s": -0.49, "quadrupole_splitting_mm_per_s": 1.7, "Vzz_1e21_V_per_m2": 11.0, "asymmetry": 0, "Vzz_axis": "along c"}, "Ir2": {"isomer_shift_mm_per_s": -0.49, "quadrupole_splitting_mm_per_s": 1.65, "Vzz_1e21_V_per_m2": 10.7, "asymmetry": 0, "Vzz_axis": "along c"}, "Ir3": {"isomer_shift_mm_per_s": 0.62, "quadrupole_splitting_mm_per_s": -2.3, "Vzz_1e21_V_per_m2": -14.9, "asymmetry": 0.14, "Vzz_axis": "along c (towards a neighbouring Ge)"}}, "mean_isomer_shift_mm_per_s": 0.06}, "ground_state": {"method": "r²SCAN", "program": "dft", "energy_above_hull_meV_per_atom": 58, "magnetic_order": "none"}, "notes_on_the_results": {"notes": ["The parameters are for atoms at rest. Velocities are for the γ ray of 73 keV. The splitting has the sign of eQVzz, for the ground level's tabulated quadrupole moment Q of +751 mb (Stone, IAEA, INDC(NDS)-0833, 2021). A site's number counts its element's sites in the structure's order.", "By Löwdin's projections in the DFT code, Ir1's d orbitals hold 8.11 electrons, and dxy + dx²−y² − (dxz + dyz)/2 − dz² is −0.28, with z along the axis of Vzz; Ir2's d orbitals hold 8.11 electrons, and dxy + dx²−y² − (dxz + dyz)/2 − dz² is −0.28, with z along the axis of Vzz; Ir3's d orbitals hold 8.22 electrons, and dxy + dx²−y² − (dxz + dyz)/2 − dz² is +0.05, with z along the axis of Vzz. These counts move charge from anions to cations, so they compare only between sites with like neighbours, and to about 0.03 electron. A positive imbalance makes Vzz more positive, but uneven p orbitals, which aren't counted, often outweigh it.", "The isomer shift is against Ir metal, from the density at the nucleus by a straight line that is fitted to the measured shifts of 7 sites. So few sites make the known error itself unsure, and five of them are complex ions, which we calculated in salts of our own choice."]}, "run_times": {"this_property": ["r²SCAN single point with electric field gradients (10 atoms, 1,960 k-points): 3.9 min on 4 vCPUs (Intel Xeon).", "r²SCAN single point with electric field gradients on a coarser k-mesh as a check (10 atoms, 968 k-points): 1.8 min on 4 vCPUs (Intel Xeon).", "r²SCAN single point (10 atoms, 432 k-points): 26 s on 4 vCPUs (AMD EPYC).", "Together these used 24 vCPU-minutes."]}}